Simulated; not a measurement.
{"formula": "LiInSn", "space_group": "F-43m", "property": "electron–phonon coupling and superconductivity", "method": {"name": "An attempt at harmonic phonons and their coupling to the electrons by linear response in r²SCAN, without spin–orbit coupling, and then at the isotropic Eliashberg equations, with an assumed μ* of 0.13, the conventional value (arXiv:cond-mat/9604124), which we take at the phonons' root mean square energy", "program": "dft"}, "notes": ["The DFT code relaxed the crystal again in r²SCAN, where its volume is the same. Linear response gave its harmonic phonons and their coupling to the electrons, on a mesh that stands for a supercell 14 Å wide. The electrons' smearing of 0.4 eV, with which the phonons were calculated, can hide a weak charge-density wave. For the sums over the Fermi surface, the phonons and their coupling were interpolated onto a much denser mesh.", "The remaining notes are on the crystal's structure and ground state.", "A real form can lie above another if it is made at high pressure or temperature. DFT can also misrank two forms, as r²SCAN puts rutile above anatase, and hcp Co above bcc."], "caution": "Some of these results are doubtful; see the notes after them.", "values": {"electron_phonon_coupling_lambda": null, "superconducting_temperature_K": null}, "structure": {"cell": {"a": 6.713}, "sites": [["Li", "4a", 0, 0, 0], ["In", "4c", 0.25, 0.25, 0.25], ["Sn", "4b", 0.5, 0.5, 0.5]], "relaxed_in": "r²SCAN", "starting_structure": "a measured one from the Crystallography Open Database"}, "ground_state": {"method": "r²SCAN", "program": "dft", "energy_above_hull_meV_per_atom": 36, "magnetic_order": "none"}, "notes_on_the_results": {"notes": ["No value is given. It is a semimetal or a poor metal, with a plasma energy of 1.2 eV in r²SCAN, whose few carriers depend too much on the functional and the mesh.", "The run's numbers follow all the same. They may be far off.", "Coupling: λ = 0.06, with 0.04 states per eV per atom at r²SCAN's Fermi level. The phonons that couple have a logarithmic mean of 8.2 meV and a root mean square of 15.8 meV, so λ⟨ω²⟩ = 15 meV². That product goes inversely as the mass of the atoms that move, so it weighs light atoms most, and compares the strength of scattering only between crystals of like masses. The highest phonon is 33.2 meV.", "Phonons under 11.4 meV give half of λ. By wavevector, the 2% of the zone that couples most strongly gives half. The three lowest of the 9 branches give 54%. By the atoms that move, Li gives 0.01, In gives 0.02 and Sn gives 0.02.", "Transition: the isotropic Eliashberg equations give none down to 0.1 K with an assumed repulsion of μ* = 0.13, or even 0.10.", "The coupling makes the electrons 1 + λ = 1.06 times as heavy, and with that their heat capacity over the temperature is γ = 0.33 mJ/(mol K²) per formula unit. The bands alone give a plasma energy of E = 1.2 eV and a Fermi speed of v = 0.54 × 10⁶ m/s, in the mean over directions. With no isotropic transition, no gap, penetration depth or coherence length is given.", "With an eighth of the points on the mesh for the Fermi surface, λ comes out 2% lower. The full mesh's density of states is within 3% of the converged one. The phonons' own mesh wasn't refined. The phonons were calculated directly at none of the wavevectors that would double the primitive cell, so an instability there could be missed. Correcting the interpolated phonons on a finer mesh of k-points moves λ by an estimated 23%, so it is rougher than usual.", "The remaining notes are on the crystal's structure and ground state.", "The crystal lies 36 meV per atom above another structure of this formula, one from the Materials Project in space group F-43m too but with its atoms arranged differently.", "The ground state's bands, in r²SCAN, touch or overlap only slightly, and that functional can close a real gap."], "on_the_method": {"known_error": "In our tests on 39 superconductors it gave 0.3 to 5.5 times the measured transition temperature, and typically 1.3 times, on 20 its λ was typically 1.5 times the value inferred from experiment, and a few metals that hardly superconduct, or don't, got transitions of up to 12 K. Those runs had passed the checks that this one failed."}}, "run_times": {"this_property": ["r²SCAN single point (3 atoms, 5×5×5 k-mesh): 5 s on 4 vCPUs (Intel Xeon).", "r²SCAN relaxation, 2 runs (3 atoms): 11 s (8×8×8 k-mesh, 3 steps) and 17 s (14×14×14 k-mesh, 2 steps) on 4 vCPUs (Intel Xeon).", "r²SCAN DFPT electron–phonon coupling with its ground state, Boltzmann resistivity and Eliashberg equations (3 atoms, 9×9×9 k-mesh, 3×3×3 q-mesh, 26×26×26 fine k- and q-mesh): 6.8 min on 16 vCPUs (Intel Xeon).", "Together these used 1.8 vCPU-hours."]}}